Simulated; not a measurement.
{"formula": "Cs2Li2BaI6", "space_group": "C2/m", "property": "Bader charges", "method": {"name": "r²SCAN+rVV10, with Bader's analysis of the density", "program": "our DFT code", "known_error": "In our tests on over 100 crystals, our DFT code's and VASP's mean charges of an element differed by 0.01 e in the median, and by about 0.3 e at most, in perchlorates, where our DFT code's match a calculation with all the electrons."}, "notes": ["A Bader charge is not an oxidation state: in a salt it's usually smaller, and in an alloy it also counts how the atoms share the space.", "Our own script averages the atoms' charges, and gives any maximum of the density on a bond between two like atoms of a non-metal or metalloid to those atoms.", "The values leave out spin–orbit coupling.", "The remaining notes are on the crystal's structure and ground state.", "The gap of a halide in r²SCAN+rVV10 is typically 25 to 35% too narrow, by our tests.", "With spin–orbit coupling a gap in r²SCAN+rVV10 is usually too narrow, so it needn't be nearer the real one than the gap without."], "values": {"mean_charges_e": {"Cs": 0.85, "Li": 0.89, "Ba": 1.51, "I": -0.83}, "mean_basin_volumes_Å3": {"Cs": 44.0, "Li": 4.4, "Ba": 29.5, "I": 63.5}}, "structure": {"cell": {"a": 14.897, "b": 8.669, "c": 9.155, "beta": 117.01}, "sites": [["Cs", "4i", 0.2178, 0, 0.6913], ["Li", "4i", 0.4484, 0, 0.2698], ["Ba", "2a", 0, 0, 0], ["I", "4i", 0.2519, 0, 0.1318], ["I", "8j", 0.0595, 0.2515, 0.3177]], "relaxed_in": "r²SCAN+rVV10", "starting_structure": "a calculated one from the Alexandria database"}, "ground_state": {"method": "r²SCAN+rVV10", "program": "our DFT code", "energy_above_hull_meV_per_atom": 88, "magnetic_order": "none"}, "notes_on_the_results": {"notes": ["The basins leave out 4% of the cell, where the density is under 0.001 electrons per bohr³."]}, "run_times": {"this_property": ["Our DFT code, r²SCAN+rVV10 single point with Bader charges (11 atoms, 84 k-points): 25 s on 16 vCPUs (Intel Xeon)."]}}